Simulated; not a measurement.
{"formula": "C5H2Cl2N4", "space_group": "P2_12_12_1", "property": "orbital make-up of the electronic states", "method": {"name": "r²SCAN+rVV10, with Löwdin's projections of the states", "program": "our DFT code", "known_error": "In our tests on 61 crystals, our DFT code and VASP agreed within 0.05 eV on a centre and 1 point on a share nine times in ten, but another choice of orbitals often changes a share by 10 to 60% of itself, and typically moves a centre by 0.1 eV, or by 0.3 for an early metal's d and 0.7 for a metal's p."}, "notes": ["Our DFT code projects the states on free atoms' orbitals, made orthogonal by Löwdin's method, and our own script averages over energy, so counts and shares are approximate.", "A shell's centre is the mean energy of the middle 80% of its filled states, over all its element's atoms, and its marks are the means around their 10% and 90% points. Its count includes its share of the bonds, so a formally empty shell has one too.", "Energies are from the valence-band top, and states are counted down to −12 eV. A shell may have gaps between its marks, so its centre is a mean and needn't be a level. Weight in a distant band can pull a mark far out, and the centre too.", "The shares of the highest filled and the lowest empty state are means over any states that are degenerate with them. Those within 0.3 eV can differ, since a flatter band nearby can outweigh that state.", "The rest of the states lies in shells that aren't named, such as most elements' outer s, or in no orbital, as between the atoms.", "The remaining notes are on the crystal's structure and ground state.", "In a crystal of molecules, the gap in r²SCAN+rVV10 was typically 35 to 45% narrower than by G₀W₀ in our tests."], "caution": "Some of these results are doubtful; see the notes after them.", "structure": {"cell": {"a": 5.491, "b": 9.544, "c": 13.006}, "sites": [["C", "4a", 0.0275, 0.0062, 0.0853], ["C", "4a", 0.017, 0.2722, 0.3921], ["C", "4a", 0.0428, 0.1832, 0.7628], ["C", "4a", 0.2137, 0.559, 0.8194], ["C", "4a", 0.2228, 0.2991, 0.3342], ["H", "4a", 0.0895, 0.886, 0.7734], ["H", "4a", 0.1932, 0.2176, 0.81], ["N", "4a", 0.0127, 0.551, 0.758], ["N", "4a", 0.1072, 0.8767, 0.0667], ["N", "4a", 0.109, 0.7769, 0.7809], ["N", "4a", 0.1607, 0.5477, 0.3596], ["Cl", "4a", 0.0872, 0.6041, 0.0911], ["Cl", "4a", 0.2002, 0.1398, 0.0311]], "relaxed_in": "r²SCAN+rVV10", "starting_structure": "a measured one from the Crystallography Open Database"}, "values": {"filled_shells": {"C 2p": {"electrons_per_atom": 2.3, "centre_eV": -5.55, "lower_mark_eV": -10.1, "upper_mark_eV": -0.7}, "H 1s": {"electrons_per_atom": 0.6, "centre_eV": -7.2, "lower_mark_eV": -10.8, "upper_mark_eV": -4.4}, "N 2p": {"electrons_per_atom": 3.7, "centre_eV": -4.19, "lower_mark_eV": -10.1, "upper_mark_eV": -0.7}, "Cl 3p": {"electrons_per_atom": 5.0, "centre_eV": -2.74, "lower_mark_eV": -6.2, "upper_mark_eV": -1.1}}, "shares_within_0.3_eV_of_the_valence_band_top_percent": {"C 2p": 51, "Cl 3p": 26, "N 2p": 23, "the rest": 1}, "shares_within_0.3_eV_of_the_conduction_band_bottom_percent": {"C 2p": 61, "N 2p": 29, "Cl 3p": 5, "the rest": 5}, "shares_of_the_highest_filled_state_percent": {"C 2p": 50, "Cl 3p": 30, "N 2p": 19, "the rest": 1}, "shares_of_the_lowest_empty_state_percent": {"C 2p": 61, "N 2p": 29, "Cl 3p": 5, "the rest": 5}}, "ground_state": {"method": "r²SCAN+rVV10", "program": "our DFT code", "energy_above_hull_meV_per_atom": 179, "magnetic_order": "none"}, "notes_on_the_results": {"notes": ["What a shell has below the lowest energy that is counted, as in the 2s bands of N, O and F, is left out, so its count can be short. That limit may run through a band here, so the marks and centres of C 2p, H 1s and N 2p may depend on it."]}, "run_times": {"this_property": ["Our DFT code, r²SCAN+rVV10 single point with density of states (52 atoms, 45 k-points, 300-point k-mesh for the density of states): 4.2 min on 16 vCPUs (Intel Xeon)."]}}